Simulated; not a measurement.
{"formula": "RbRuF6", "space_group": "R-3m", "property": "effective masses", "method": {"name": "r²SCAN without spin–orbit coupling or phonons, as the bare bands' conductivity masses, averaged over each edge's carriers at 300 K", "program": "The DFT code and BoltzTraP2 26.3.1", "known_error": "We have no test on magnets or on bands as narrow as its electrons' and holes', whose masses depend strongly on the functional, and whose real carriers often hop as small polarons."}, "notes": ["A carrier's mass is the harmonic mean over directions.", "The distance to the next band is the least at one k-point, among the states within 0.1 eV of the edge.", "The moments are held in their order, which a real crystal may have lost at 300 K. Another order, even of nearly the same energy, can halve or double a heavy mass.", "Values are capped at 50 mₑ. A heavier mass is only rough, and the interpolation's noise can make it far too light.", "The remaining notes are on the crystal's structure and ground state.", "r²SCAN can choose the wrong magnetic order, or give one to a crystal that really has none."], "caution": "Some of these results are doubtful; see the notes after them.", "values": {"electron_mass_mₑ": "over 50", "electron_masses_by_direction_mₑ": {"in the ab plane": "over 50", "along c": "over 50"}, "electron_density_of_states_mass_mₑ": "over 50", "distance_to_the_next_conduction_band_of_its_spin_eV": 0.01, "hole_mass_mₑ": "over 50", "hole_masses_by_direction_mₑ": {"in the ab plane": "over 50", "along c": "over 50"}, "hole_density_of_states_mass_mₑ": "over 50", "distance_to_the_next_valence_band_of_its_spin_eV": 0.0}, "structure": {"cell": {"a": 7.708, "c": 7.566}, "sites": [["Rb", "3a", 0, 0, 0], ["Ru", "3b", 0, 0, 0.5], ["F", "18h", 0.113, 0.887, 0.6456]], "relaxed_in": "r²SCAN", "starting_structure": "a calculated one from the Materials Project"}, "ground_state": {"method": "r²SCAN", "program": "dft", "energy_above_hull_meV_per_atom": 0, "magnetic_order": "antiferromagnetic"}, "notes_on_the_results": {"notes": ["Electrons: 710 mₑ in the ab plane and 430 along c, with a harmonic mean of 580. Their density-of-states mass, with all bands and valleys, is 60 mₑ. At the edge's own wavevector, the next band of its spin lies 0.01 eV higher. Among the states within 0.1 eV of the edge, that vertical distance is no smaller.", "Holes: 180 mₑ in the ab plane and 260 along c, with a harmonic mean of 200. Their density-of-states mass, with all bands and valleys, is 51 mₑ. At the edge's own wavevector, the next band of its spin lies 0.05 eV lower. Among the states within 0.1 eV of the edge, that vertical distance falls to zero.", "The gap of these bands, 2.28 eV, is well under HSE06's, 3.93, so their edges may be other states than the real ones, or have other shapes.", "The magnetic cell is twice as large as the crystal's primitive cell. That folds the bands, so the next band can be the same one, brought from another wavevector.", "The remaining notes are on the crystal's structure and ground state.", "Without a U, the gap in r²SCAN of a compound with moments on an open d shell can be several times too narrow.", "The ground state leaves out spin–orbit coupling, which is strong on Ru, and can change or remove the moments, and with them the order and any gap."]}, "run_times": {"this_property": ["r²SCAN single point with band energies, 4 runs (16 atoms, 175 k-points, spin-polarised): from 8 s (bands at 31 k-points) to 36 s (bands at 320 k-points) on 16 vCPUs (AMD EPYC), summing to 86 s.", "BoltzTraP2, band interpolation and Boltzmann transport (16 atoms, 12 bands, 31 irreducible k-points): 5 s on 4 vCPUs (Intel Xeon).", "Together these used 23 vCPU-minutes."]}}